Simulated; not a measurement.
{"property": "XPS core-level shifts at a defect", "host": "wurtzite AlN", "formula": "AlN", "space_group": "P6_3mc", "defect": "Ga on a site of Al next to a vacancy of Al", "symbol": "Ga_Al–v_Al(-3)", "charge": -3, "series": ["Core-level shifts of Ga in wurtzite AlN", "Core-level shifts of the host's atoms around a guest on a site of Al next to a vacancy of Al in wurtzite AlN"], "method": "Every value is calculated by DFT, and not measured, in the plane-wave PAW program VASP 6.6.1. The cell has 160 sites, on a lattice from r²SCAN in our DFT code, with one mean-value k-point, a cutoff of 410 eV, a finer grid for the density than usual and the PAW files Al_GW, Ga_d_GW and N. The start is the lowest state of this charge in an earlier search of many sites, shapes and spins, in r²SCAN and HSE06. Its relaxation is in the meta-GGA r²SCAN, as a closed shell. That state's bonds, charges and core levels are used to choose at most three atoms, within 5.5 Å of the defect. On that structure, r²SCAN, the screened hybrid HSE06 and the GGA PBEsol give each one's binding energy as the difference of two total energies (ΔSCF), without and with a whole core hole. Its electron leaves the cell, the valence electrons relax, and the atoms and the other core electrons are held. The hole has no spin, and there is no spin–orbit coupling. Such an energy holds a constant of the PAW file, so only its shift is given, from a reference in the same supercell. Our own code aligns each cell with the perfect one by its far atoms' core levels, and takes out the potential of a charged defect's images, as Kumagai and Oba's point charges (Phys. Rev. B 89, 195205) in the crystal's calculated static permittivity. Bader charges are from critic2, with the smooth valence density summed in the whole density's basins, so they can differ from all-electron ones. The warm-ups start from neutral atoms' density, which in a charged cell draws a harmless warning from VASP's mixer (BRMIX).", "definitions": "A positive shift is to a higher binding energy. It's that between two peaks of one sample, with one Fermi level, in the limit of few defects. A defect that moves the Fermi level also moves all the peaks together, which isn't counted. A charged defect's own potential is counted, with no screening by free carriers or by a nearby defect of the other sign. The initial-state part is from the Kohn–Sham core level in the ground state, and the screening part is the rest, which is negative where the electrons screen the hole better than at the reference. The final state is the one that an SCF with a closed shell reached, and there are no satellites, widths or intensities. Few atoms lie beside a dilute defect, so a shift doesn't show that its peak could be seen. A small v is a vacancy.", "lab_check": "This method missed its lab check, whose mark was a mean miss of 25%. On 36 shifts of a host's atom with one or two known bonds changed, r²SCAN's mean miss was 0.63 eV, or 56% of the measured shifts' mean size (59% in HSE06 and 52% in PBEsol). Of the 34 that were measured at 0.3 eV or more, it gave 33 the right sign and 1 almost no shift, but it gave the smaller shift of Si–H in silicon the wrong sign. All are lines of O, C, Si, Ge or As, so no metal's line was checked, and none was measured at a lone defect in a bulk crystal. They are of the same bond at a surface, at an interface or in a film, where its strain, screening and charge differ. Our shift was too large in 13 of the 14 where our defect was charged (mostly O–H), and too small in 15 of the 22 where it was neutral. On 6 shifts between two forms of a guest, mostly in heavily doped or implanted samples, r²SCAN's mean miss was 2.55 eV (89%), with every sign right. Most of that miss is from two shifts in SiO₂ between forms of opposite charge, which it made about 2.5 times too large.", "known_error": "In our tests in r²SCAN, a cell about twice as large moved 35 shifts at 16 charged defects by a mean 0.02 eV (1.5% of their mean size) and at most 0.08, and 12 shifts at 6 neutral ones by a mean 0.04 eV (6%) and at most 0.15, at a deep defect in silicon. A cutoff of 600 eV with harder PAW files for the light elements moved 20 shifts by a mean 0.01 eV (0.7%). Like atoms' core levels in the perfect cells differ by up to 0.04 eV, and mostly by under 0.01, so a shift of under 0.1 eV means little. Searching 61 defects again, with three times the random moves, found a lower state at 7 of their 183 stable charges (4%).", "lines": [{"line": "Ga 2p", "atom": "Ga1", "which": "the defect's own Ga", "neighbours_in_r²SCAN": "4 N at 1.85 to 2.00 Å", "Bader_charge_in_r²SCAN_e": 1.59, "against": "the line of Ga_Al(0) in the same crystal", "shift_eV": {"r²SCAN": -1.69, "HSE06": -1.69, "PBEsol": -1.64}, "agreement_between_methods": "The three methods agree on the sign. They span 0.05 eV, or 3% of their mean size.", "parts_in_r²SCAN_eV": {"initial_state": -1.68, "screening": -0.01}, "alignment_and_images_included_in_r²SCAN_eV": -1.29, "reference_sites_in_r²SCAN": [{"neighbours": "4 N at 1.94 to 1.95 Å", "Bader_charge_e": 1.6}]}, {"line": "N 1s", "atom": "N2", "which": "the N whose bonds the defect changes most, or one of several such, which is on or near a site of its own, 1.9 Å from the nearest part of the defect", "neighbours_in_r²SCAN": "2 Al at 1.78 Å and 1 Ga at 1.85 Å", "Bader_charge_in_r²SCAN_e": -2.09, "against": "the line of N in the perfect crystal", "shift_eV": {"r²SCAN": -2.85, "HSE06": -2.89, "PBEsol": -2.73}, "agreement_between_methods": "The three methods agree on the sign. They span 0.16 eV, or 6% of their mean size.", "parts_in_r²SCAN_eV": {"initial_state": -2.62, "screening": -0.23}, "alignment_and_images_included_in_r²SCAN_eV": -1.29, "reference_sites_in_r²SCAN": [{"neighbours": "4 Al at 1.89 to 1.90 Å", "Bader_charge_e": -2.41}]}, {"line": "N 1s", "atom": "N7", "which": "of the N at and around the defect, the one with the largest initial-state shift, which is on or near a site of its own, 2.1 Å from the nearest part of the defect", "neighbours_in_r²SCAN": "3 Al at 1.78 to 1.80 Å", "Bader_charge_in_r²SCAN_e": -2.34, "against": "the line of N in the perfect crystal", "shift_eV": {"r²SCAN": -3.02, "HSE06": -3.05, "PBEsol": -2.91}, "agreement_between_methods": "The three methods agree on the sign. They span 0.14 eV, or 5% of their mean size.", "parts_in_r²SCAN_eV": {"initial_state": -2.94, "screening": -0.08}, "alignment_and_images_included_in_r²SCAN_eV": -1.26, "reference_sites_in_r²SCAN": [{"neighbours": "4 Al at 1.89 to 1.90 Å", "Bader_charge_e": -2.41}]}], "structure_in_r²SCAN": {"shape": "One Ga lies on a 4-fold site of Al, with 4 N at 1.85 to 2.00 Å. A 4-fold site of Al is empty, 2.96 Å from the Ga.", "largest_force_eV_per_Å": 0.02, "triplet_above_the_closed_shell_at_this_structure_and_k_point_eV": 4.37, "nearest_and_most_shifted_atoms": {"columns": "atom, x, y and z (Å from the defect's middle), Bader charge (e), and initial-state shift (eV; Al 2p, Ga 2p and N 1s) from its own site in the perfect crystal, or for one of the defect's own atoms from its reference", "rows": ["Ga1 -0.759 -0.440 -1.190 +1.59 -1.68", "N2 -0.949 -0.551 0.649 -2.09 -2.62", "N3 0.809 0.469 -1.912 -2.21 -1.26", "N4 -2.385 0.467 -1.917 -2.25 -1.12", "N5 -0.784 -2.303 -1.917 -2.25 -1.11", "N6 2.490 -0.566 0.554 -2.34 -2.94", "N7 0.760 2.447 0.553 -2.34 -2.94", "N8 0.760 0.441 3.564 -2.37 -2.50", "Al9 -2.327 0.437 1.202 +2.41 -1.77", "Al10 -0.790 -2.239 1.201 +2.41 -1.74", "Al11 2.315 -0.451 -1.228 +2.41 -1.74", "Al12 0.767 2.235 -1.231 +2.41 -1.74", "Al13 -0.794 -0.459 3.659 +2.41 -1.48", "Al14 0.760 2.236 3.669 +2.41 -1.47", "Al15 2.313 -0.460 3.669 +2.42 -1.47", "Al16 3.833 0.425 1.185 +2.41 -1.69"]}, "references": {"Ga_Al(0)": "One Ga lies on a 4-fold site of Al, with 4 N at 1.94 to 1.95 Å."}, "primitive_cell_Å": ["3.1071 0.0000 0.0000", "-1.5536 2.6908 0.0000", "0.0000 0.0000 4.9789"], "supercell_matrix": [[-4, 0, 0], [1, -2, 2], [2, 5, 0]], "nearest_image_Å": 12.4}, "run_times": ["r²SCAN relaxation in VASP, with core levels and a triplet's single point, 2 runs (159 to 160 atoms): 936 to 1,037 s each on 16 vCPUs (AMD EPYC).", "r²SCAN relaxation of the perfect cell in VASP, with core levels (160 atoms): 212 s on 16 vCPUs (AMD EPYC).", "r²SCAN single point in VASP, and its Bader charges in critic2, 3 runs (159 to 160 atoms): 374 to 478 s each on 16 vCPUs (AMD EPYC).", "r²SCAN single points without a core hole and with each, in VASP, from a semilocal warm-up, 3 runs (159 to 160 atoms): 349 to 700 s each on 16 vCPUs (AMD EPYC, Intel Xeon).", "HSE06 single point without a core hole, in VASP, from a semilocal warm-up, 3 runs (159 to 160 atoms): 625 to 864 s each on 16 vCPUs (AMD EPYC, Intel Xeon).", "HSE06 single point with a core hole, in VASP, from a semilocal warm-up, 5 runs (159 to 160 atoms): 332 to 754 s each on 16 vCPUs (AMD EPYC, Intel Xeon).", "PBEsol single points without a core hole and with each, in VASP, from a semilocal warm-up, 3 runs (159 to 160 atoms): 110 to 503 s each on 16 vCPUs (AMD EPYC).", "PBEsol single point without a core hole, in VASP, from a semilocal warm-up (160 atoms): 184 s on 16 vCPUs (AMD EPYC)."]}